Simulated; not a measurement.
{"formula": "Zr6CoSe2", "space_group": "P-62m", "property": "optical response and colour of a metal", "method": {"name": "r²SCAN", "program": "dft", "known_error": "In our tests on 21 metals, its reflectance near 633 nm missed the measured one by 4 percentage points in the median, but by 19 to 28 in copper, TiN and AuAl₂, and in an earlier test by 38 in VN."}, "notes": ["The spectrum is that of independent particles, without local fields or spin–orbit coupling. The free electrons' damping isn't calculated, but taken as 0.1 eV. The transitions between bands are smeared by 0.1 eV, and their lifetimes, which would smooth peaks and dips, are left out.", "A reflectance is a flat surface's at normal incidence, and the colour is that of its mirror reflection in daylight. They and ε are means over polarisations. The film is free-standing and has that mean ε, and the sunlight is AM1.5G. The sphere is far smaller than the wavelength, and a value for a range is a mean over photon energy.", "The lowest plasmon is taken as the first energy at which ε₁ rises through zero with an ε₂ under 2, or under 5 if that zero is sharp. The strongest peak of energy loss can lie far higher. Over 8 eV ε₁ often grazes zero, so the plasmon can be many eV wide, and another zero could have counted. Its energy hasn't been tested against measurement."], "caution": "The crystal's structure or ground state is in some doubt; see the notes after the results.", "values": {"unscreened_plasma_energy_of_free_electrons_eV": 3.16, "least_unscreened_plasma_energy_over_polarisations_eV": 1.76, "polarisation_of_plasmon_and_onset": "along c", "lowest_plasmon_eV": 11.69, "interband_onset_eV": null, "reflectance_percent": {"450 nm": 52, "550 nm": 55, "633 nm": 59, "650 nm": 58}, "permittivity_at_633_nm": {"ε1": -1.6, "ε2": 25}, "interband_ε2": {"0.5 eV": 72, "0.75 eV": 52, "1 eV": 37, "1.25 eV": 41, "1.5 eV": 33, "2 eV": 24, "3 eV": 15, "5 eV": 8.7}, "plasmonic_quality_−ε1/ε2_at_633_nm": 0.06, "colour_CIELAB": {"L*": 80, "a*": 1, "b*": 4, "C*": 4}, "sunlight_absorbed_by_an_opaque_piece_percent": 41, "daylight_through_a_10_nm_film_percent": 22, "width_of_hyperbolic_range_eV": 0.07, "absorption_of_a_small_sphere_in_water_um2_per_um3": {"400 to 700 nm": 14, "700 to 1350 nm": 3.9}, "mean_interband_ε2_from_800_to_2500_nm": 45}, "structure": {"cell": {"a": 7.499, "c": 3.573}, "sites": [["Zr", "3f", 0.4156, 0, 0], ["Zr", "3g", 0.7556, 0, 0.5], ["Co", "1a", 0, 0, 0], ["Se", "2d", "1/3", "2/3", 0.5]], "relaxed_in": "r²SCAN", "starting_structure": "a calculated one from the Alexandria database"}, "ground_state": {"method": "r²SCAN", "program": "dft", "energy_above_hull_meV_per_atom": 12, "magnetic_order": "none"}, "notes_on_the_results": {"notes": ["The free electrons' plasma energy is 3.16 eV (1.8 across c and 4.9 along c). The plasmon is given for light polarised along c, where the crystal conducts best. That polarisation's ε₁ first rises through zero at 0.80 eV, but with an ε₂ of 49 that is too damped to count as a plasmon. The lowest zero that is sharp, or has little loss, is the plasmon at 11.69 eV.", "Up to 8 eV, the mean ε₂ of the transitions between bands has a local peak of 73 at 0.5 eV. For light polarised along c, the ε₂ of the transitions between bands is already over 1 at 0.3 eV, the lowest energy that is looked at, so no onset is given. A clear window, in which it stays under 1 just above the plasmon, is looked for only where the plasmon lies under 5 eV.", "At 633 nm, by axis, ε is 2.2 + 25i across c and −9.1 + 26i along c. Depending on the polarisation, it reflects 56% across c and 65% along c, a contrast of 9 points.", "The absorption of a small sphere of it in water has no strong, clear peak between 0.5 and 5 eV, but rises to 59 μm² per μm³ by 5 eV. The sphere's plasmon needs ε₁ near −3.5 and a small ε₂.", "From 0.3 eV, the lowest energy that is looked at, to 0.37 eV the crystal is hyperbolic: ε₁ is negative for one polarisation and positive for another, and in both larger in size than ε₂. The loss matters least at 0.32 eV, where ε is 69 + 57i across c and −134 + 91i along c. Its upper end is set by the positive ε₁, and just beyond it ε is 70 + 72i across c.", "The remaining notes are on the crystal's structure and ground state.", "The crystal lies 12 meV per atom above another structure of this formula, one built by analogy with a form of Zr₆FeSe₂, in space group Pnnm."]}, "run_times": {"this_property": ["r²SCAN single point with independent-particle optics (9 atoms, 432 k-points, 86 empty bands, k·p interpolation between the k-points): 29 min on 4 vCPUs (AMD EPYC)."]}}